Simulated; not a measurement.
{"formula": "IrIn6Ge2", "space_group": "P-62m", "property": "plasma frequency and Fermi velocity", "method": {"name": "r²SCAN", "program": "The DFT code and BoltzTraP2 26.3.1", "known_error": "In our tests on 28 metals, its plasma frequencies missed the measured ones by 13% in the median and were mostly too high, most of all in the magnets Fe and FeSn, at 1.7 and 2.6 times the measured."}, "notes": ["BoltzTraP2 interpolated the bands from 252 irreducible k-points. The sums over the Fermi surface are at 300 K, without spin–orbit coupling. The plasma frequency is Drude's, unscreened. All electrons are taken to have one mean free path λ, which isn't calculated. Correlations that make electrons heavier are left out."], "structure": {"cell": {"a": 7.42, "c": 4.172}, "sites": [["Ir", "1a", 0, 0, 0], ["In", "3f", 0.3795, 0, 0], ["In", "3g", 0.7476, 0, 0.5], ["Ge", "2d", "1/3", "2/3", 0.5]], "relaxed_in": "r²SCAN", "starting_structure": "a calculated one from the Alexandria database"}, "values": {"plasma_frequency_eV": 4.79, "rms_fermi_velocity_1e5_m_per_s": 8.17, "resistivity_times_mean_free_path_1e-16_ohm_m2": 18.4, "lowest_plasma_frequency_eV": 4.24, "highest_plasma_frequency_eV": 5.73, "resistivity_times_mean_free_path_along_best_axis_1e-16_ohm_m2": 13.4, "resistivity_times_mean_free_path_along_worst_axis_1e-16_ohm_m2": 22.7}, "ground_state": {"method": "r²SCAN", "program": "dft", "energy_above_hull_meV_per_atom": 95, "magnetic_order": "none"}, "notes_on_the_results": {"notes": ["The plasma frequency is 4.24 eV in the ab plane and 5.73 along c, with a root mean square of 4.79. On their own k-mesh, these sums have 0.29 states per eV and atom at the Fermi level.", "The resistivity times λ is 22.7 × 10⁻¹⁶ Ω m² in the ab plane and 13.4 along c, with a harmonic mean of 18.4."]}, "run_times": {"this_property": ["r²SCAN single point with band energies (9 atoms, 270 k-points, bands at 48 k-points): 42 s on 4 vCPUs (Intel Xeon).", "r²SCAN single point with band energies, 4 runs (9 atoms, 270 k-points): from 7 s (bands at 108 k-points) to 40 s (bands at 320 k-points) on 16 vCPUs, summing to 81 s.", "BoltzTraP2, band interpolation and Boltzmann transport, 3 runs (9 atoms, 7 bands): from 9 s (108 irreducible k-points) to 10 s (252 irreducible k-points) on 4 vCPUs (Intel Xeon), summing to 29 s.", "Together these used 26 vCPU-minutes."]}}